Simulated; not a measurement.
{"series": "CCHCH(O)CCC*, on the clean faces of conductors", "what_changes": "the face", "about": "These values are gathered from the members' own records, and the series may have further members that aren't given here. A pair of members is compared in the methods that have both. The methods disagree on it if two put it in opposite orders, each by more than any stated margin, and it's otherwise too close to tell if one is within that margin. Signs are counted likewise. A percentage is null where the mean size is within the margin. Agreement between methods doesn't show that they're right.", "quantities": [{"quantity": "the energy of 6 CH4(g) + H2O(g) → CCHCH(O)CCC* + 12 H2(g), in eV", "methods_and_checks": ["Plane-wave PAW DFT. rev-vdW-DF2 made the structures and vibrations, from starts that learned potentials proposed, and r²SCAN+rVV10, optB88-vdW and RPBE are single points on those structures. optB88-vdW is close kin to rev-vdW-DF2, so their agreement shows little, and RPBE has no dispersion, so it binds large fragments too weakly. A star marks what is adsorbed. Each fragment is alone in its cell on a clean face, where a film that grows is crowded and rough. Energies are electronic, with no zero-point energy unless they say so. Against 9 binding energies of H, O and small molecules on Ru, Rh and Ir, derived from measurements, the mean absolute error was 0.33 eV (29% of the mean size) in rev-vdW-DF2, 0.49 (43%) in r²SCAN+rVV10, 0.33 (29%) in optB88-vdW and 0.29 (25%) in RPBE. In rev-vdW-DF2, all of them were too strong. RPBE's error is mostly that of NH₃ and two alkanes, which it binds too weakly or not at all. In rev-vdW-DF2, 7 differences between them of over 0.2 eV (0.61 on average) were 25% off, and 100% had the right sign. So rev-vdW-DF2 missed our pass mark (0.2 eV and 25%, with differences under 50% off and 85% right in sign). Trends between faces are barely tested. No measured case had a halogen, a precursor or a large ligand, or was on Mo or a compound."], "members": [{"member": "Mo(110)", "rev-vdW-DF2": 5.44, "r²SCAN+rVV10": 6.12, "optB88-vdW": 5.57, "RPBE": 7.88}, {"member": "Ru(10-11)", "rev-vdW-DF2": 6.51, "r²SCAN+rVV10": 7.25, "optB88-vdW": 6.75, "RPBE": 8.97}], "agreement": {"margin": 0.05, "all methods but RPBE": {"on_each_member's_sign": {"agree": 2, "disagree": 0}, "on_each_pair's_order": {"agree": 1, "disagree": 0}}, "all methods": {"on_each_member's_sign": {"agree": 2, "disagree": 0}, "on_each_pair's_order": {"agree": 1, "disagree": 0}}, "r²SCAN+rVV10 against rev-vdW-DF2": {"on_each_member's_sign": {"agree": 2, "disagree": 0}, "on_each_pair's_order": {"agree": 1, "disagree": 0}, "mean_difference": 0.71, "mean_absolute_difference_as_percent_of_the_mean_size": 11.9, "mean_absolute_difference_in_changes_between_members_as_percent_of_their_mean_size": 5.6}, "optB88-vdW against rev-vdW-DF2": {"on_each_member's_sign": {"agree": 2, "disagree": 0}, "on_each_pair's_order": {"agree": 1, "disagree": 0}, "mean_difference": 0.185, "mean_absolute_difference_as_percent_of_the_mean_size": 3.1, "mean_absolute_difference_in_changes_between_members_as_percent_of_their_mean_size": 10.3}, "RPBE against rev-vdW-DF2": {"on_each_member's_sign": {"agree": 2, "disagree": 0}, "on_each_pair's_order": {"agree": 1, "disagree": 0}, "mean_difference": 2.45, "mean_absolute_difference_as_percent_of_the_mean_size": 41.0, "mean_absolute_difference_in_changes_between_members_as_percent_of_their_mean_size": 1.9}}}]}